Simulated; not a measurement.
{"material": "Hf0.5Zr0.5O2 with Sn on 6.25% of the cation sites, as a (001) film at +2% biaxial strain", "wanted": "its permittivity, stiffness and piezoelectric constants", "series": ["Hf0.5Zr0.5O2 with 2 X on cation sites, in a cell of 32 formula units, as a (001) film at +2% strain: the element X changes", "Hf0.5Zr0.5O2 with 2 Sn on cation sites, in a cell of 32 formula units, as a (001) film: the strain changes", "Fluorite oxides with 2 Sn on cation sites, in a cell of 32 formula units, as a (001) film at +2% strain: the host changes"], "method": "Plane-wave PAW DFT in our DFT code, at 0 K, in a neutral periodic cell of 32 formula units, Hf15Zr15Sn2O64, with a smooth cutoff centred at 570 eV (510 in HSE06). Structures were searched with the learned potential PET-MAD, and relaxed on the forces of r²SCAN+rVV10. The cations are in one fixed quasi-random arrangement. The search for the tetragonal phase leans against forms in which Hf and Zr lose their eighth bond, so such a form can lie lower. The film is a bulk cell with no surfaces, whose plane is held at this strain from the same composition's stress-free polar phase (positive is tensile). It can stretch and shear out of that plane. The other phases are clamped to that plane, each in the lowest of the orientations that fit it best. One that wasn't found may last in an orientation that fits less well. Values in r²SCAN, PBEsol and LDA are each relaxed again in that functional, on its own lattice. Gaps are between the last filled and the first empty level on four k-points that include Γ, after a search for lower electronic states, and HSE06's are on the r²SCAN+rVV10 structures. Optical permittivities and Born charges are by perturbation theory, on k-points that our DFT code refines. The ions' harmonic response, the stiffness and the Berry phases are by finite differences on the k-point (¼, ¼, ¼).", "definitions": "Permittivities are relative and at fixed strain, stiffnesses are at fixed field, and piezoelectric constants are the proper ones. All are those of one domain, with no part from moving walls, hopping defects or a change of phase. Axes 1, 2 and 3 are x, y and z, which lie along or near each cell's a, b and c. In the polar phase a is the long axis, and c points along the polarisation as counted from the fluorite structure. The tetragonal phase has a cell like the fluorite's, and its fourfold axis is that of its largest shift, which is usually a. d33f is along the normal of the film, with the plane across it clamped. A mean is a third of the trace. Stiffnesses are the slopes of the stress in the strained state, and C13 is that of σ3. The effective polar frequency is that at which one vibration with all the Born charges' strength would give the ions' part of the permittivity. The shifts are means along axis 3, for a field or a strain along it, and linearity is tested only there. Coordinations are Hoppe's effective ones.", "known_errors": ["Mean errors of r²SCAN+rVV10 against measurements at room temperature, with marks that were set beforehand: monoclinic and polar fluorites' static permittivity, 17% on 4 values (mark 25%); bulk yttria-stabilised zirconia's static permittivity, 21% on 4 values (mark 20%) and 44% on 1 change with doping, which misses; doped tetragonal and cubic films' static permittivity, 41% on 6 values (mark 25%), which misses; yttria-stabilised zirconia's optical permittivity, 9% on 1 value (mark 10%).", "For HfO2 and its alloys alone, the sizes were off by these amounts: static permittivity −31 to +145% (8 values).", "For ZrO2 and its alloys alone, the sizes were off by these amounts: static permittivity −11 to +27% (6 values); optical permittivity +9% (1 value).", "Laboratories differ by up to about half on these permittivities. Stiffnesses, piezoelectric constants, strained films and uncompensated vacancies weren't checked against measurements.", "Against denser k-meshes, in one or two doped cells, the semilocal permittivities, stiffnesses and e33 moved by 0.2% at most, and the shears' e by under 2%, but the one k-point splits tetragonal HfO2's two equal principal values by up to 6%.", "In 16 polar cells VASP, along our DFT code's patterns of shifts, differed on average by 2.9% in the ions' part of ε33, 3.7% in e33 and 0.6% in C33.", "In 3 doped hafnias, the standard deviation between two or three quasi-random arrangements was 0 to 2% in the monoclinic phase's mean static permittivity, 1 to 5% in the polar one's, 18 to 39% in the tetragonal one's and 7 to 43% in e33.", "In 5 doped zirconias, the standard deviation between two or three quasi-random arrangements was 0 to 1% in the monoclinic phase's mean static permittivity, 1 to 10% in the polar one's, 2 to 7% in the tetragonal one's and 3 to 32% in e33."], "phases": {"polar orthorhombic (Pca2₁)": {"mean_static_permittivity": {"r²SCAN+rVV10": 25.0, "r²SCAN": 26.2, "PBEsol": 26.6, "LDA": 24.8}, "static_permittivity_normal_to_the_film": {"r²SCAN+rVV10": 26.5, "r²SCAN": 28.0, "PBEsol": 27.6, "LDA": 25.6}, "static_permittivity_11_22_33": {"r²SCAN+rVV10": [20.2, 28.3, 26.5], "r²SCAN": [20.2, 30.3, 28.0], "PBEsol": [21.6, 30.5, 27.6], "LDA": [20.9, 28.0, 25.6]}, "mean_optical_permittivity": {"r²SCAN+rVV10": 4.86, "r²SCAN": 4.82, "PBEsol": 5.3, "LDA": 5.32}, "e33_C_per_m2": {"r²SCAN+rVV10": -2.41, "r²SCAN": -2.41, "PBEsol": -2.33, "LDA": -2.47}, "e31_C_per_m2": {"r²SCAN+rVV10": -3.59, "r²SCAN": -4.12, "PBEsol": -3.47, "LDA": -2.97}, "e32_C_per_m2": {"r²SCAN+rVV10": -2.18, "r²SCAN": -2.26, "PBEsol": -2.12, "LDA": -2.02}, "e15_C_per_m2": {"r²SCAN+rVV10": -0.62, "r²SCAN": -0.74, "PBEsol": -0.63, "LDA": -0.52}, "e24_C_per_m2": {"r²SCAN+rVV10": 0.44, "r²SCAN": 0.38, "PBEsol": 0.47, "LDA": 0.49}, "d33f_pm_per_V": {"r²SCAN+rVV10": -6.94, "r²SCAN": -6.96, "PBEsol": -6.98, "LDA": -7.22}, "C11_C22_C33_GPa": {"r²SCAN+rVV10": [209, 364, 348], "r²SCAN": [159, 358, 347], "PBEsol": [208, 348, 334], "LDA": [265, 370, 343]}, "C23_C13_C12_GPa": {"r²SCAN+rVV10": [104, 48, 58], "r²SCAN": [103, 31, 41], "PBEsol": [102, 53, 61], "LDA": [109, 72, 84]}, "C44_C55_C66_GPa": {"r²SCAN+rVV10": [86, 64, 103], "r²SCAN": [84, 49, 94], "PBEsol": [80, 60, 98], "LDA": [85, 74, 111]}, "gap_eV": {"r²SCAN+rVV10": 4.31, "r²SCAN": 4.36, "PBEsol": 3.62, "LDA": 3.62, "HSE06": 5.41}, "lattice_constants_A": {"r²SCAN+rVV10": [5.36, 5.137, 5.016], "r²SCAN": [5.381, 5.148, 5.035], "PBEsol": [5.353, 5.133, 5.007], "LDA": [5.305, 5.095, 4.957]}, "what_explains_them_in_r²SCAN+rVV10": {"angles_deg": [90.3, 90.0, 90.0], "volume_per_cation_site_A3": 34.53, "density_g_per_cm3": 7.976, "by_element": {"Sn": {"coordination": 5.9, "bond_A": 2.095, "bader_charge_e": 2.58, "mean_born_charge_e": 4.5, "shift_against_O_pm_per_MV_per_cm": 0.9, "shift_against_O_pm_per_percent_of_strain": -2.06}, "Hf": {"coordination": 6.5, "bond_A": 2.138, "bader_charge_e": 2.73, "mean_born_charge_e": 5.23, "shift_against_O_pm_per_MV_per_cm": 0.91, "shift_against_O_pm_per_percent_of_strain": -1.54}, "Zr": {"coordination": 6.6, "bond_A": 2.155, "bader_charge_e": 2.7, "mean_born_charge_e": 5.31, "shift_against_O_pm_per_MV_per_cm": 0.94, "shift_against_O_pm_per_percent_of_strain": -1.56}, "O": {"coordination": 3.3, "bond_A": 2.144, "bader_charge_e": -1.35, "mean_born_charge_e": -2.61}}, "mean_stress_in_the_plane_GPa": 7.6, "anions'_mean_polar_shift_A": 0.247, "effective_polar_frequency_per_cm": 285, "ions'_part_of_the_permittivity_33": {"linear": 21.8, "between fields of ±1 MV/cm": 21.8}, "with_the_ions_clamped": {"e33_C_per_m2": 0.56, "C33_GPa": 420}, "ions'_part_of_e33_C_per_m2": {"linear": -2.98, "between strains of ±0.5%": -2.98}}}, "tetragonal (P4₂/nmc)": {"not_found": "It relaxed to a structure nearer to the monoclinic phase. It ended 0.06 Å rms from the pure monoclinic phase, with 0 atoms over 0.7 Å from its sites, and 9% of the way to the Pbcn phase."}, "monoclinic (P2₁/c)": {"orientation": "It has its long axis (when stress-free) in the film's plane and its twofold axis in the film's plane.", "mean_static_permittivity": {"r²SCAN+rVV10": 18.4, "r²SCAN": 18.9, "PBEsol": 19.2, "LDA": 18.2}, "static_permittivity_normal_to_the_film": {"r²SCAN+rVV10": 21.0, "r²SCAN": 21.6, "PBEsol": 22.0, "LDA": 20.8}, "static_permittivity's_principal_values": {"r²SCAN+rVV10": [15.3, 18.8, 21.2], "r²SCAN": [15.7, 19.3, 21.7], "PBEsol": [16.1, 19.5, 22.1], "LDA": [15.3, 18.5, 20.9]}, "mean_optical_permittivity": {"r²SCAN+rVV10": 4.69, "r²SCAN": 4.67, "PBEsol": 5.1, "LDA": 5.1}, "gap_eV": {"r²SCAN+rVV10": 4.14, "r²SCAN": 4.16, "PBEsol": 3.49, "LDA": 3.5, "HSE06": 5.21}, "lattice_constants_A": {"r²SCAN+rVV10": [5.36, 5.137, 5.13], "r²SCAN": [5.381, 5.148, 5.142], "PBEsol": [5.353, 5.133, 5.129], "LDA": [5.305, 5.095, 5.088]}, "what_explains_them_in_r²SCAN+rVV10": {"angles_deg": [90.0, 99.3, 90.0], "volume_per_cation_site_A3": 34.85, "density_g_per_cm3": 7.901, "by_element": {"Sn": {"coordination": 6.3, "bond_A": 2.1, "bader_charge_e": 2.61, "mean_born_charge_e": 4.55, "shift_against_O_pm_per_MV_per_cm": 0.64}, "Hf": {"coordination": 6.7, "bond_A": 2.125, "bader_charge_e": 2.72, "mean_born_charge_e": 5.17, "shift_against_O_pm_per_MV_per_cm": 0.61}, "Zr": {"coordination": 6.7, "bond_A": 2.137, "bader_charge_e": 2.69, "mean_born_charge_e": 5.25, "shift_against_O_pm_per_MV_per_cm": 0.65}, "O": {"coordination": 3.4, "bond_A": 2.132, "bader_charge_e": -1.35, "mean_born_charge_e": -2.58}}, "mean_stress_in_the_plane_GPa": 0.0, "effective_polar_frequency_per_cm": 344, "ions'_part_of_the_permittivity_33": {"linear": 16.2, "between fields of ±1 MV/cm": 16.2}}}}, "changes": {"from": "Hf0.5Zr0.5O2 with Sn on 6.25% of the cation sites, as a (001) film at 0% biaxial strain", "the polar phase's static permittivity normal to the film": {"r²SCAN+rVV10": 2.1, "r²SCAN": 2.3, "PBEsol": 2.4, "LDA": 2.2, "methods_agree_on_the_sign": "yes"}, "the polar phase's e33, in C/m²": {"r²SCAN+rVV10": -0.61, "r²SCAN": -0.59, "PBEsol": -0.64, "LDA": -0.7, "methods_agree_on_the_sign": "yes"}, "the polar phase's d33 with its plane clamped, in pm/V": {"r²SCAN+rVV10": -2.22, "r²SCAN": -2.17, "PBEsol": -2.39, "LDA": -2.59, "methods_agree_on_the_sign": "yes"}}, "r²SCAN+rVV10_structure_of_the_polar_phase": {"cell_A": [[10.72, 0.0, 0.0], [0.0, 10.274, 0.0], [-0.004, -0.05, 10.031]], "fractional_positions": {"Sn": "0.9754 0.9980 0.9925; 0.7736 0.4976 0.7406", "Hf": "0.9839 0.9917 0.5010; 0.0194 0.7593 0.2500; 0.9886 0.4940 0.4961; 0.0163 0.2586 0.7466; 0.7341 0.7592 0.4982; 0.7351 0.2587 0.5021; 0.5135 0.7534 0.7488; 0.5171 0.7553 0.2497; 0.4821 0.4904 0.0021; 0.4836 0.4942 0.5014; 0.5127 0.2576 0.7519; 0.2683 0.9906 0.2507; 0.2366 0.7560 0.0028; 0.2346 0.7587 0.5023; 0.2340 0.2538 0.9998", "Zr": "0.0147 0.7598 0.7516; 0.9842 0.4918 0.0018; 0.0150 0.2539 0.2501; 0.7610 0.9939 0.7477; 0.7664 0.9929 0.2502; 0.7349 0.7528 0.9983; 0.7667 0.4927 0.2533; 0.7314 0.2610 0.0001; 0.4870 0.9914 0.0008; 0.4851 0.9918 0.5021; 0.5155 0.2575 0.2535; 0.2649 0.9926 0.7543; 0.2636 0.4938 0.7509; 0.2645 0.4916 0.2510; 0.2362 0.2550 0.4998", "O": "0.8585 0.8625 0.8741; 0.8872 0.8582 0.6235; 0.8623 0.8566 0.3738; 0.8979 0.8635 0.1241; 0.9308 0.5960 0.8238; 0.8203 0.5943 0.5663; 0.9361 0.5921 0.3220; 0.8186 0.5931 0.0760; 0.8538 0.3646 0.8726; 0.8917 0.3614 0.6232; 0.8628 0.3574 0.3761; 0.8884 0.3573 0.1242; 0.9298 0.0976 0.8196; 0.8179 0.0934 0.5719; 0.9339 0.0904 0.3254; 0.8169 0.0940 0.0728; 0.6084 0.8846 0.8739; 0.6367 0.8904 0.6243; 0.6120 0.8903 0.3749; 0.6435 0.8863 0.1252; 0.6808 0.6518 0.8203; 0.5691 0.6576 0.5720; 0.6831 0.6580 0.3234; 0.5678 0.6544 0.0739; 0.5987 0.3800 0.8854; 0.6421 0.3926 0.6350; 0.6126 0.3906 0.3831; 0.6376 0.3922 0.1308; 0.6781 0.1543 0.8248; 0.5692 0.1595 0.5742; 0.6845 0.1581 0.3262; 0.5694 0.1540 0.0791; 0.3596 0.8569 0.8769; 0.3876 0.8568 0.6269; 0.3618 0.8569 0.3765; 0.3950 0.8588 0.1267; 0.4312 0.5919 0.8255; 0.3197 0.5943 0.5741; 0.4343 0.5915 0.3239; 0.3177 0.5917 0.0751; 0.3550 0.3589 0.8760; 0.3908 0.3601 0.6264; 0.3623 0.3599 0.3769; 0.3884 0.3560 0.1256; 0.4311 0.0930 0.8252; 0.3187 0.0915 0.5755; 0.4330 0.0921 0.3256; 0.3177 0.0906 0.0737; 0.1083 0.8939 0.8857; 0.1376 0.8910 0.6304; 0.1119 0.8908 0.3812; 0.1513 0.8780 0.1368; 0.1806 0.6596 0.8252; 0.0702 0.6564 0.5752; 0.1828 0.6557 0.3281; 0.0695 0.6540 0.0753; 0.1071 0.3899 0.8746; 0.1396 0.3904 0.6239; 0.1121 0.3895 0.3744; 0.1390 0.3855 0.1246; 0.1809 0.1588 0.8218; 0.0678 0.1563 0.5728; 0.1834 0.1552 0.3229; 0.0688 0.1511 0.0721"}}, "run_times": ["one phase's search with PET-MAD, and its r²SCAN+rVV10 relaxations in our DFT code, 6 runs (96 atoms): 169 to 606 s each on 8 vCPUs (AMD EPYC).", "one phase's r²SCAN+rVV10 relaxations in our DFT code as a clamped film, with starts and steps from PET-MAD, 3 runs (96 atoms): 200 to 496 s each on 8 vCPUs (Intel Xeon).", "r²SCAN+rVV10 relaxations and responses to fields and strains, for 2 phases, in our DFT code (96 atoms): 2,347 s on 16 vCPUs (AMD EPYC).", "the phases relaxed again in r²SCAN, in our DFT code, with steps from PET-MAD (96 atoms): 222 s on 8 vCPUs (AMD EPYC).", "r²SCAN relaxations and responses to fields and strains, for 2 phases, in our DFT code (96 atoms): 1,265 s on 16 vCPUs (AMD EPYC).", "the phases relaxed again in PBEsol, in our DFT code, with steps from PET-MAD (96 atoms): 190 s on 8 vCPUs (AMD EPYC).", "PBEsol relaxations and responses to fields and strains, for 2 phases, in our DFT code (96 atoms): 860 s on 16 vCPUs (AMD EPYC).", "the phases relaxed again in LDA, in our DFT code, with steps from PET-MAD (96 atoms): 189 s on 8 vCPUs (Intel Xeon).", "LDA relaxations and responses to fields and strains, for 2 phases, in our DFT code (96 atoms): 1,088 s on 16 vCPUs (AMD EPYC).", "HSE06 single points in our DFT code, with a search for lower electronic states (96 atoms): 22 s on one H100."]}